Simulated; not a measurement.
{"material": "amorphous SiO₂/largely crystalline HfO₂ with an oxide layer of 50% Ga and 50% Yb", "family": "dipole layers between amorphous silica and largely crystalline hafnia", "design": {"dopant": "Ga", "codopant": "Yb", "share": 50}, "added_cations_1e14_per_cm2": {"Ga": 3.63, "Yb": 3.63}, "method": "Learned potentials made this structure. NEP89 quenched the two films, and PET-MAD relaxed them, and then, with every mass set to 25 u, melted the middle of the stack at 5000 K, held it at 3200 K for 4.5 ps, cooled it to 1400 K in 9 ps and then to 100 K, and relaxed it. r²SCAN in VASP at 420 eV (PAW, Γ point, dipole correction) then relaxed it for up to 12 steps, towards 0.12 eV/Å. Atoms tagged 0 stayed where the potentials put them, and those tagged 2 moved as one body. A threshold shift is the vacuum step of a blank, which is the same stack with a layer of HfO₂, less this stack's. The learned potential is poor for open 4f shells, so it melted Lu in place of Yb, and only the DFT relaxation tells the two apart. There Yb is trivalent, with its 4f electrons held in the core, so their levels are left out of the gap. Our DFT code has no PAW file of Eu, Gd or Yb with 4f in the core, so VASP calculated these cells. The undoped ones are our DFT code's.", "check_against_measurements": "This method missed its check: for six elements, differences between mean shifts were 0.32 V off, where 0.25 was allowed and predicting no change gives 0.44. That supports a large change's direction, and not its size. The other quantities are unchecked. No measured shift was compared for Ga. No measured shift was compared for Yb.", "limits": "There is no silicon channel, gate metal or fixed charge, and the layer was put at the interface by hand. The potentials have no explicit long-range electrostatics. PET-MAD's energies favour large dipoles more than r²SCAN's do, so it probably exaggerates differences between layers. The slab's free faces can set its gap. The melt's height is fixed by an assumed volume for each oxide, which the added thickness mostly repeats.", "note": "This is one small glass. Its step scatters from glass to glass by 0.6 to 1.2 V, depending on the layer, so only the mean of many is a prediction. A state's shares are of its weight inside VASP's PAW spheres, and another division would give other shares.", "zero_of_the_shifts": "The blank only adds HfO₂ to HfO₂, which should shift nothing, yet its vacuum step lies 0.26 ± 0.05 V from that of the stack with no layer, for an unknown cause. So the zero of these shifts is unsure by about that much, and those from the blank were mostly more negative than the measured ones.", "threshold_shift_of_all_cells_V": {"mean": 0.029, "standard_error": 0.077, "cells": 128, "mean_from_the_stack_with_no_layer": 0.294}, "r2SCAN": {"vacuum_step_hafnia_less_silica_eV": -0.974, "slab_gap_eV": 3.985, "highest_filled_state_shares": {"Si": 0.0, "O": 0.94, "Hf": 0.06, "Ga": 0.0, "Yb": 0.0}, "lowest_empty_state_shares": {"Si": 0.02, "O": 0.38, "Hf": 0.22, "Ga": 0.26, "Yb": 0.12}, "threshold_shift_V": -1.428, "largest_force_left_eV_per_angstrom": 0.129, "dopants": {"Ga": {"effective_coordination_number": 4.32, "oxygen_bond_angstrom": 1.888, "share_of_its_oxygens_on_Si": 0.33, "share_of_its_oxygens_on_Hf": 0.6}, "Yb": {"effective_coordination_number": 4.62, "oxygen_bond_angstrom": 2.165, "share_of_its_oxygens_on_Si": 0.21, "share_of_its_oxygens_on_Hf": 0.68}}, "Si_O_Si_bridges": 42, "oxygens_on_one_Si": 12, "O_O_bonds": 0}, "structure_from_the_learned_potentials": {"cell_angstrom": [10.5, 10.5, 29.0], "elements": "Si O O O O O Si Si Si O O Si O O O O Si O Si O O Si Si O O O Si O O Si O O Si Si O Si O Si O O Si Si Si O O O O O Si O O O O O O O O O Si O O O Si O Si O Si O O O Si O Hf Hf Hf O O O O O O O O O O O O Hf Hf Hf O O Hf Hf Hf O Hf Hf O Hf Hf O O O O O Hf O O O Hf Hf O Hf O O O Hf O Hf O O O O O O O O Hf O O O O O O Hf Hf Hf O Hf O O O O O Ga Yb O Ga O O Yb O Ga Yb Yb O O O O O Ga O O", "tags": "11100010111010010101100000010100011110001100100101010010101101101001010122221122211221111112112221212121112211112111221221111222221221212221112211111111111111111111", "positions_angstrom": [[9.326, 4.755, 11.503], [8.892, 5.176, 9.996], [4.319, 7.116, 12.742], [1.648, 9.165, 5.752], [3.771, 7.743, 5.374], [7.476, 1.032, 6.015], [1.683, 2.485, 13.419], [8.667, 5.42, 8.428], [5.904, 6.697, 12.857], [2.675, 1.243, 13.59], [5.51, 2.859, 11.605], [5.131, 8.196, 6.161], [1.294, 9.609, 13.396], [7.151, 5.95, 8.308], [3.136, 3.356, 7.317], [6.666, 7.798, 11.989], [9.757, 3.975, 6.405], [9.11, 3.196, 11.788], [4.71, 3.02, 7.289], [5.625, 0.548, 10.44], [1.844, 4.246, 9.521], [0.182, 9.459, 6.368], [2.316, 7.725, 6.07], [6.136, 0.165, 8.037], [9.752, 8.157, 6.03], [8.655, 4.036, 7.594], [6.038, 0.501, 6.477], [3.868, 9.729, 12.548], [9.465, 2.635, 5.6], [1.773, 4.452, 11.121], [4.958, 1.707, 6.351], [1.26, 6.576, 5.651], [10.224, 6.617, 6.215], [3.227, 6.974, 11.544], [2.01, 3.355, 14.771], [5.815, 2.238, 10.183], [6.113, 9.603, 14.313], [5.891, 5.716, 7.319], [1.317, 1.88, 8.618], [0.708, 3.971, 7.122], [6.956, 0.374, 9.4], [5.821, 3.666, 13.011], [0.189, 0.71, 8.777], [9.818, 6.382, 7.787], [6.803, 10.073, 16.755], [0.458, 9.828, 7.944], [9.933, 0.17, 5.652], [7.354, 1.948, 9.663], [9.016, 1.282, 6.368], [1.896, 3.065, 11.942], [6.062, 6.858, 6.145], [10.325, 0.452, 10.324], [9.345, 1.273, 7.989], [4.539, 5.926, 8.21], [3.704, 7.564, 10.087], [2.402, 7.455, 7.68], [8.634, 5.671, 12.643], [9.585, 5.311, 5.477], [2.817, 10.132, 13.666], [4.633, 3.568, 14.074], [4.741, 8.423, 7.732], [8.348, 0.441, 12.297], [0.623, 8.324, 12.7], [5.104, 2.772, 8.833], [9.173, 10.135, 11.147], [5.697, 9.625, 5.654], [1.774, 3.389, 8.188], [0.412, 5.155, 11.565], [5.662, 4.224, 6.719], [6.029, 5.156, 12.439], [3.788, 7.325, 8.487], [7.979, 9.789, 10.012], [4.393, 4.563, 23.186], [7.893, 9.815, 23.205], [6.142, 1.898, 22.09], [7.893, 0.783, 21.812], [3.21, 9.756, 15.211], [9.554, 2.158, 19.955], [6.144, 8.521, 23.574], [4.394, 3.31, 21.602], [7.896, 8.565, 21.619], [9.363, 9.412, 18.427], [8.362, 1.254, 15.055], [6.14, 5.71, 23.619], [6.139, 0.464, 23.626], [0.525, 0.34, 16.188], [5.864, 4.64, 16.604], [2.364, 10.218, 16.949], [4.587, 8.612, 19.403], [6.436, 8.225, 15.943], [4.738, 7.506, 17.566], [4.393, 0.782, 21.804], [2.645, 6.381, 17.739], [8.821, 6.574, 14.348], [4.392, 9.817, 23.201], [0.892, 0.784, 21.805], [0.892, 4.564, 23.192], [7.842, 3.121, 19.465], [4.395, 8.562, 21.618], [5.795, 0.962, 18.08], [7.891, 4.562, 23.19], [9.096, 5.081, 15.631], [2.643, 0.467, 23.622], [5.618, 1.84, 15.955], [6.1, 7.268, 19.939], [2.672, 7.673, 19.771], [2.644, 7.153, 22.099], [9.639, 3.271, 23.565], [10.467, 3.035, 17.199], [8.395, 8.325, 15.437], [6.047, 5.812, 18.21], [0.75, 8.584, 19.317], [9.646, 8.523, 23.575], [7.905, 8.414, 19.398], [1.341, 10.436, 18.938], [0.803, 5.749, 18.058], [7.893, 6.038, 21.806], [9.642, 1.901, 22.094], [6.058, 1.986, 19.931], [9.644, 7.154, 22.1], [2.644, 5.711, 23.62], [3.982, 5.347, 18.897], [4.574, 2.622, 17.895], [9.626, 7.445, 19.994], [7.338, 7.364, 17.662], [2.644, 3.271, 23.557], [0.888, 3.311, 21.608], [9.644, 0.466, 23.626], [2.643, 1.9, 22.088], [7.892, 3.311, 21.605], [2.474, 1.839, 16.815], [9.642, 5.711, 23.62], [0.894, 6.036, 21.806], [1.694, 8.293, 17.462], [0.893, 8.561, 21.618], [4.371, 3.52, 19.607], [0.893, 9.818, 23.201], [6.143, 7.153, 22.098], [6.142, 3.269, 23.559], [3.91, 3.344, 15.942], [6.258, 4.49, 19.681], [6.325, 9.782, 19.361], [4.394, 6.036, 21.801], [2.643, 8.523, 23.572], [9.883, 8.811, 11.736], [6.614, 0.643, 15.087], [5.87, 9.678, 12.198], [7.156, 3.047, 13.764], [9.952, 4.84, 17.303], [3.042, 5.372, 11.444], [6.518, 6.802, 14.421], [9.1, 10.104, 16.42], [0.13, 2.098, 13.878], [8.808, 2.055, 13.2], [0.938, 2.012, 19.003], [7.481, 3.376, 16.083], [7.579, 1.98, 17.8], [0.028, 7.367, 13.846], [3.135, 5.112, 16.372], [2.728, 2.376, 19.985], [8.282, 4.601, 18.125], [0.846, 2.182, 15.826], [1.795, 7.627, 11.842], [4.079, 10.181, 18.162]]}, "structure_after_r2SCAN": {"cell_angstrom": [10.5, 10.5, 29.0], "elements": "Si O O O O O Si Si Si O O Si O O O O Si O Si O O Si Si O O O Si O O Si O O Si Si O Si O Si O O Si Si Si O O O O O Si O O O O O O O O O Si O O O Si O Si O Si O O O Si O Hf Hf Hf O O O O O O O O O O O O Hf Hf Hf O O Hf Hf Hf O Hf Hf O Hf Hf O O O O O Hf O O O Hf Hf O Hf O O O Hf O Hf O O O O O O O O Hf O O O O O O Hf Hf Hf O Hf O O O O O Ga Yb O Ga O O Yb O Ga Yb Yb O O O O O Ga O O", "tags": "11100010111010010101100000010100011110001100100101010010101101101001010122221122211221111112112221212121112211112111221221111222221221212221112211111111111111111111", "positions_angstrom": [[9.347, 4.88, 11.489], [8.895, 5.238, 9.985], [4.396, 7.34, 12.644], [1.648, 9.165, 5.752], [3.771, 7.743, 5.374], [7.476, 1.032, 6.015], [1.686, 2.688, 13.346], [8.667, 5.42, 8.428], [5.976, 6.829, 12.731], [2.655, 1.434, 13.566], [5.512, 2.946, 11.557], [5.131, 8.196, 6.161], [1.172, 9.821, 13.32], [7.151, 5.95, 8.308], [3.136, 3.356, 7.317], [6.735, 7.911, 11.845], [9.757, 3.975, 6.405], [9.13, 3.322, 11.748], [4.71, 3.02, 7.289], [5.646, 0.605, 10.423], [1.859, 4.32, 9.474], [0.182, 9.459, 6.368], [2.316, 7.725, 6.07], [6.136, 0.165, 8.037], [9.752, 8.157, 6.03], [8.655, 4.036, 7.594], [6.038, 0.501, 6.477], [3.67, 9.88, 12.408], [9.465, 2.635, 5.6], [1.791, 4.583, 11.063], [4.958, 1.707, 6.351], [1.26, 6.576, 5.651], [10.224, 6.617, 6.215], [3.222, 7.116, 11.528], [2.011, 3.631, 14.639], [5.839, 2.282, 10.169], [6.019, 9.798, 14.138], [5.891, 5.716, 7.319], [1.317, 1.88, 8.618], [0.708, 3.971, 7.122], [6.982, 0.418, 9.376], [5.807, 3.842, 12.904], [0.189, 0.71, 8.777], [9.818, 6.382, 7.787], [6.767, 10.312, 16.557], [0.458, 9.828, 7.944], [9.933, 0.17, 5.652], [7.373, 1.995, 9.641], [9.016, 1.282, 6.368], [1.921, 3.182, 11.846], [6.062, 6.858, 6.145], [10.353, 0.453, 10.323], [9.345, 1.273, 7.989], [4.539, 5.926, 8.21], [3.701, 7.666, 10.061], [2.402, 7.455, 7.68], [8.651, 5.827, 12.596], [9.585, 5.311, 5.477], [2.707, 10.319, 13.587], [4.594, 3.816, 13.934], [4.741, 8.423, 7.732], [8.382, 0.555, 12.236], [0.607, 8.449, 12.689], [5.104, 2.772, 8.833], [9.163, 10.173, 11.131], [5.697, 9.625, 5.654], [1.774, 3.389, 8.188], [0.432, 5.283, 11.52], [5.662, 4.224, 6.719], [6.023, 5.304, 12.262], [3.788, 7.325, 8.487], [8.008, 9.832, 9.959], [4.365, 4.909, 22.97], [7.865, 10.161, 22.988], [6.114, 2.244, 21.873], [7.865, 1.129, 21.596], [3.135, 9.918, 15.107], [9.504, 2.463, 19.771], [6.116, 8.867, 23.358], [4.366, 3.656, 21.385], [7.868, 8.91, 21.403], [9.329, 9.698, 18.24], [8.317, 1.46, 14.907], [6.112, 6.056, 23.403], [6.111, 0.81, 23.409], [0.49, 0.636, 16.123], [5.859, 4.895, 16.451], [2.334, 10.507, 16.829], [4.576, 8.921, 19.21], [6.399, 8.456, 15.796], [4.744, 7.807, 17.357], [4.365, 1.128, 21.588], [2.642, 6.687, 17.533], [8.819, 6.796, 14.262], [4.364, 10.163, 22.985], [0.864, 1.13, 21.589], [0.864, 4.91, 22.976], [7.798, 3.408, 19.278], [4.367, 8.908, 21.402], [5.774, 1.245, 17.889], [7.863, 4.908, 22.974], [9.057, 5.312, 15.521], [2.614, 0.813, 23.406], [5.574, 2.074, 15.777], [6.077, 7.578, 19.738], [2.664, 7.977, 19.577], [2.616, 7.498, 21.882], [9.611, 3.617, 23.349], [10.464, 3.338, 17.102], [8.356, 8.563, 15.262], [6.022, 6.089, 18.039], [0.735, 8.852, 19.131], [9.618, 8.869, 23.359], [7.881, 8.708, 19.203], [1.33, 10.696, 18.791], [0.8, 6.087, 17.881], [7.865, 6.384, 21.59], [9.614, 2.247, 21.877], [6.022, 2.281, 19.734], [9.616, 7.5, 21.884], [2.616, 6.057, 23.403], [3.961, 5.646, 18.693], [4.568, 2.906, 17.709], [9.595, 7.751, 19.797], [7.328, 7.628, 17.484], [2.616, 3.617, 23.341], [0.86, 3.656, 21.392], [9.616, 0.812, 23.41], [2.615, 2.246, 21.872], [7.864, 3.657, 21.388], [2.473, 2.113, 16.665], [9.614, 6.057, 23.404], [0.866, 6.381, 21.589], [1.68, 8.588, 17.283], [0.865, 8.907, 21.402], [4.343, 3.82, 19.401], [0.865, 10.164, 22.984], [6.115, 7.499, 21.882], [6.113, 3.615, 23.342], [3.893, 3.62, 15.802], [6.213, 4.772, 19.491], [6.311, 10.075, 19.145], [4.366, 6.382, 21.585], [2.615, 8.869, 23.356], [9.827, 8.828, 11.734], [6.546, 0.857, 14.894], [5.648, 9.656, 12.065], [7.139, 3.273, 13.667], [9.93, 5.134, 17.199], [3.046, 5.516, 11.419], [6.529, 6.975, 14.302], [9.079, 10.337, 16.231], [0.136, 2.317, 13.816], [8.814, 2.175, 13.133], [0.896, 2.268, 18.874], [7.462, 3.63, 15.915], [7.54, 2.272, 17.611], [0.091, 7.488, 13.87], [3.128, 5.404, 16.195], [2.708, 2.682, 19.786], [8.26, 4.903, 18.006], [0.831, 2.476, 15.727], [1.803, 7.772, 11.849], [4.059, 10.482, 17.994]]}, "run_times": ["melt and quench of 2 cells with the learned potential PET-MAD, 64 runs (164 atoms): 2,583 to 5,877 s each on 4 vCPUs (AMD EPYC, Intel Xeon).", "r²SCAN relaxation in VASP, 128 runs (164 atoms): 961 to 6,635 s each on 16 vCPUs (AMD EPYC, Intel Xeon).", "HSE06 single point in VASP, 4 runs (164 atoms): 1,147 to 1,885 s each on 16 vCPUs (AMD EPYC, Intel Xeon)."]}